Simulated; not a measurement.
{"formula": "TlMnScBr6", "space_group": "P-31c", "property": "orbital make-up of the electronic states", "method": {"name": "r²SCAN+U+rVV10 (U = 1.7 eV on Mn), with Löwdin's projections of the states", "program": "our DFT code", "known_error": "In our tests on eleven compounds of Cr to Ni, VASP's U, which acts on other orbitals than our DFT code's, gave the d states 1 to 9 points more of the valence edge, in one made the lowest empty state another band's, and moved the d states' centre up by up to 0.4 eV and the anion's p down by up to 0.6 in the five where those were compared, while another choice of orbitals often changes a share by 10 to 60% of itself."}, "notes": ["Our DFT code projects the states on free atoms' orbitals, made orthogonal by Löwdin's method, and our own script averages over energy, so counts and shares are approximate.", "A shell's centre is the mean energy of the middle 80% of its filled states, over all its element's atoms, and its marks are the means around their 10% and 90% points. Its count includes its share of the bonds, so a formally empty shell has one too.", "Energies are from the valence-band top, and states are counted down to −12 eV, or −17 for Tl 6s, Tl 6p, Sc 3d and Br 4p. A shell may have gaps between its marks, so its centre is a mean and needn't be a level. Weight in a distant band can pull a mark far out, and the centre too.", "The U lowers the filled states of the shell that it acts on and raises the empty ones, so these figures depend on its size.", "The shares of the highest filled and the lowest empty state are means over any states that are degenerate with them. Those within 0.3 eV can differ, since a flatter band nearby can outweigh that state.", "The rest of the states lies in shells that aren't named, such as most elements' outer s, or in no orbital, as between the atoms. Most metals' empty p shells aren't projected on, so their neighbours' counts and shares take in part of that weight.", "The d shell of Sc is wide enough to take in part of the neighbours' states, so its weight in the filled states can be too high.", "These states are calculated without spin–orbit coupling, which would split Br 4p and Tl 6p.", "The remaining notes are on the crystal's structure and ground state.", "In our tests on five chlorides and bromides, the gap in r²SCAN with a U was up to 1.5 eV too narrow.", "r²SCAN+U+rVV10 can choose the wrong magnetic order, or give one to a crystal that really has none."], "caution": "The crystal's structure or ground state is in some doubt; see the notes after the results.", "structure": {"cell": {"a": 6.921, "c": 14.003}, "sites": [["Tl", "2b", 0, 0, 0], ["Mn", "2c", "1/3", "2/3", 0.25], ["Sc", "2d", "2/3", "1/3", 0.25], ["Br", "12i", 0.0039, 0.3763, 0.6397]], "relaxed_in": "r²SCAN+U+rVV10 (U = 1.7 eV on Mn)", "starting_structure": "a calculated one from the Alexandria database"}, "values": {"filled_shells": {"Tl 6s": {"electrons_per_atom": 2.0, "centre_eV": -3.47, "lower_mark_eV": -4.9, "upper_mark_eV": -0.5}, "Tl 6p": {"electrons_per_atom": 0.8, "centre_eV": null, "lower_mark_eV": null, "upper_mark_eV": -1.4}, "Mn 3d": {"electrons_per_atom": 5.2, "centre_eV": -3.29, "lower_mark_eV": -4.0, "upper_mark_eV": -1.2}, "Sc 3d": {"electrons_per_atom": 1.5, "centre_eV": null, "lower_mark_eV": null, "upper_mark_eV": -1.3}, "Br 4p": {"electrons_per_atom": 5.5, "centre_eV": -2.1, "lower_mark_eV": -3.7, "upper_mark_eV": -0.9}}, "shares_within_0.3_eV_of_the_valence_band_top_percent": {"Br 4p": 71, "Mn 3d": 14, "Tl 6s": 12, "Sc 3d": 1, "Tl 6p": 1, "the rest": 1}, "shares_within_0.3_eV_of_the_conduction_band_bottom_percent": {"Sc 3d": 85, "Br 4p": 8, "Tl 6p": 3, "Mn 3d": 1, "the rest": 3}, "shares_of_the_highest_filled_state_percent": {"Br 4p": 69, "Mn 3d": 14, "Tl 6s": 14, "Sc 3d": 1, "the rest": 1}, "shares_of_the_lowest_empty_state_percent": {"Sc 3d": 84, "Tl 6p": 7, "Br 4p": 3, "Mn 3d": 1, "the rest": 4}}, "ground_state": {"method": "r²SCAN+U+rVV10", "program": "our DFT code", "energy_above_hull_meV_per_atom": 34, "magnetic_order": "antiferromagnetic", "kind_of_order_is_decided_in_this_method": false}, "notes_on_the_results": {"notes": ["Part of Tl 6p lies far down, among the s bands, which pull its lower mark down to −14.4 eV, and can pull its centre too, which comes out at −4.88 eV, so neither is given as a value.", "Part of Sc 3d lies far down, among the s bands, which pull its lower mark down to −9.6 eV, and can pull its centre too, which comes out at −2.66 eV, so neither is given as a value.", "The remaining notes are on the crystal's structure and ground state.", "The magnetic order is undecided, since the lowest states are too close to rank with confidence.", "The gap depends on the order: in r²SCAN+U+rVV10 and on the same k-points, another state, with a net moment of 5.0 μB per formula unit, has a gap that is 0.17 eV narrower."]}, "run_times": {"this_property": ["Our DFT code, r²SCAN+U+rVV10 single point with density of states (18 atoms, 75 k-points, 400-point k-mesh for the density of states, spin-polarised): 94 s on 16 vCPUs (Intel Xeon)."]}}